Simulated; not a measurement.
{"formula": "SmGdO2S", "space_group": "P3m1", "property": "effective masses", "method": {"name": "r²SCAN without spin–orbit coupling or phonons, as the bare bands' conductivity masses, averaged over each edge's carriers at 300 K", "program": "Our DFT code and BoltzTraP2 26.3.1", "known_error": "We have no test on magnets, whose masses depend strongly on the functional."}, "notes": ["A carrier's mass is the harmonic mean over directions.", "The distance to the next band is the least at one k-point, among the states within 0.1 eV of the edge.", "Spin–orbit coupling on its heavy atoms can change the masses markedly.", "Real 4f levels, which are left out, can lie within the gap, and then take the place of a band edge.", "The moments are held in their order, which a real crystal may have lost at 300 K. Another order, even of nearly the same energy, can halve or double a heavy mass.", "The magnetic cell is 4 times as large as the crystal's primitive cell. That folds the bands, so the next band can be the same one, brought from another wavevector.", "The remaining notes are on the crystal's structure and ground state.", "Sm is calculated as trivalent, with its 4f electrons held in the core, so their moment and levels are left out. Its PAW file is pslibrary's, regenerated with an added f projector that was set by agreement with VASP.", "Sm's empty 4f level may really lie below the conduction band, and narrow the gap.", "The gap in r²SCAN is usually too narrow, unless a real 4f level lies inside it.", "r²SCAN can choose the wrong magnetic order, or give one to a crystal that really has none."], "values": {"electron_mass_mₑ": 0.84, "electron_masses_by_direction_mₑ": {"in the ab plane": 0.78, "along c": 1.0}, "electron_density_of_states_mass_mₑ": 1.3, "effective_density_of_conduction_states_at_300_K_per_cm3": 3.6e+19, "distance_to_the_next_conduction_band_of_its_spin_eV": 0.31, "hole_mass_mₑ": 1.3, "hole_masses_by_direction_mₑ": {"in the ab plane": 0.92, "along c": 4.2}, "hole_density_of_states_mass_mₑ": 2.9, "effective_density_of_valence_states_at_300_K_per_cm3": 1.2e+20, "distance_to_the_next_valence_band_of_its_spin_eV": 0.0}, "structure": {"cell": {"a": 3.877, "c": 6.702}, "sites": [["Sm", "1a", 0, 0, 0], ["Gd", "1b", "1/3", "2/3", 0.4367], ["O", "1a", 0, 0, 0.3496], ["O", "1b", "1/3", "2/3", 0.092], ["S", "1c", "2/3", "1/3", 0.7164]], "relaxed_in": "r²SCAN", "starting_structure": "a calculated one from the Open Quantum Materials Database"}, "ground_state": {"method": "r²SCAN", "program": "our DFT code", "energy_above_hull_meV_per_atom": 1, "magnetic_order_without_the_4f_moments_of_Sm": "antiferromagnetic"}, "notes_on_the_results": {"notes": ["Two bands of one spin meet at the valence top, to within 5 meV."]}, "run_times": {"this_property": ["Our DFT code, r²SCAN single point with band energies, 6 runs (20 atoms, 144 k-points, spin-polarised): from 96 s (bands at 44 k-points) to 4.9 min (bands at 256 k-points) on 16 vCPUs, summing to 18 min.", "BoltzTraP2, band interpolation and Boltzmann transport (20 atoms, 12 bands, 576 irreducible k-points): 20 s on 4 vCPUs (AMD EPYC).", "Together these used 4.8 vCPU-hours."]}}